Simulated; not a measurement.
{"formula": "BiScV2O8", "space_group": "P-3m1", "property": "Seebeck coefficient against doping and temperature", "of": {"carriers": "electrons"}, "method": {"name": "Boltzmann equation at a constant relaxation time, on r²SCAN's bands with spin–orbit coupling", "program": "The DFT code and BoltzTraP2 26.3.1", "known_error": "In our only tests with gaps over 1 eV in r²SCAN, on three oxides and TiCoSb, whose gaps reach 2.2 eV, it fell short of all 14 measured coefficients, typically by a third."}, "notes": ["BoltzTraP2 interpolated the bands from 127 k-points that symmetry leaves distinct, and misses further points near the edges by about 1 meV.", "Each mass is that of one parabolic band with as many electrons and the same conductivity or Seebeck coefficient.", "While one sign of carrier conducts, the coefficient depends on how the relaxation time changes with energy, and not on its length. The second set of values has scattering in proportion to the density of states, which in doped crystals missed measurements by more, nearly always falling short, and sometimes had the wrong sign.", "The highest power factor is sought among the dopings of 10¹⁷ to 10²¹ per cm³ that give the coefficient the carriers' own sign, and leave the Fermi level within 0.5 eV of the gap.", "Doping only moves the Fermi level in the static crystal's bands, which is crude at 10²¹ per cm³. Phonon drag and polarons are left out, and whether the crystal can be so doped or so heated isn't calculated.", "The remaining notes are on the crystal's structure and ground state.", "With spin–orbit coupling a gap in r²SCAN is usually too narrow, so it needn't be nearer the real one than the gap without."], "caution": "Some of these results are doubtful; see the notes after them.", "values": {"net_doping_per_cm3": [1e+18, 1e+19, 1e+20, 1e+21], "seebeck_coefficient_microvolt_per_K": {"300 K": [-636, -437, -241, -64], "600 K": [-698, -500, -302, -109], "900 K": [-731, -532, -334, -137]}, "seebeck_coefficient_with_scattering_by_density_of_states_microvolt_per_K": {"300 K": [-608, -411, -221, -52], "600 K": [-678, -480, -282, -88], "900 K": [-708, -510, -312, -112]}, "seebeck_coefficient_by_axis_microvolt_per_K": {"a": {"300 K": [-636, -438, -241, -64], "600 K": [-698, -499, -301, -108], "900 K": [-729, -531, -332, -134]}, "c": {"300 K": [-516, -317, -114, -123], "600 K": [-761, -566, -398, -416], "900 K": [-979, -782, -588, -395]}}, "conductivity_over_relaxation_time_1e18_per_ohm_m_s": {"300 K": [0.013, 0.13, 1.3, 11], "600 K": [0.012, 0.12, 1.1, 10], "900 K": [0.01, 0.1, 1.0, 8.9]}, "conductivity_over_relaxation_time_by_axis_1e18_per_ohm_m_s": {"a": {"300 K": [0.019, 0.19, 1.9, 17], "600 K": [0.017, 0.17, 1.7, 15], "900 K": [0.015, 0.15, 1.5, 13]}, "c": {"300 K": [0.00017, 0.0017, 0.012, 0.018], "600 K": [8.5e-05, 0.00084, 0.0078, 0.084], "900 K": [0.00018, 0.0018, 0.018, 0.27]}}, "fermi_level_above_the_conduction_band_bottom_eV": {"300 K": [-0.13, -0.07, -0.01, 0.11], "600 K": [-0.31, -0.19, -0.07, 0.1], "900 K": [-0.51, -0.33, -0.15, 0.07]}, "conductivity_mass_in_electron_masses": {"300 K": [2.2, 2.2, 2.2, 2.5], "600 K": [2.4, 2.5, 2.5, 2.8], "900 K": [2.8, 2.8, 2.8, 3.2]}, "seebeck_mass_in_electron_masses": {"300 K": [3.0, 3.0, 2.9, 2.2], "600 K": [2.4, 2.4, 2.4, 2.0], "900 K": [2.1, 2.1, 2.1, 1.8]}, "highest_power_factor_over_relaxation_time_1e10_W_per_m_K2_s": {"300 K": 8.4, "600 K": 15, "900 K": 18}, "doping_at_that_power_factor_per_cm3": {"300 K": 2e+20, "600 K": 4e+20, "900 K": 6e+20}, "seebeck_coefficient_at_that_power_factor_microvolt_per_K": {"300 K": -168, "600 K": -178, "900 K": -186}, "gap_of_these_bands_eV": 2.53}, "structure": {"cell": {"a": 5.624, "c": 6.443}, "sites": [["Bi", "1a", 0, 0, 0], ["Sc", "1b", 0, 0, 0.5], ["V", "2d", "1/3", "2/3", 0.2072], ["O", "2d", "1/3", "2/3", 0.9558], ["O", "6i", 0.1615, 0.8385, 0.2845]], "relaxed_in": "r²SCAN", "starting_structure": "a calculated one from the Alexandria database"}, "ground_state": {"method": "r²SCAN", "program": "dft", "energy_above_hull_meV_per_atom": 84, "magnetic_order": "none"}, "notes_on_the_results": {"notes": ["The bands have a gap of 2.53 eV, against a gap of 3.04 eV without spin–orbit coupling.", "Within 0.3 eV of their bottom, the conduction bands have minima at A (one valley). Valleys with a barrier of under 15 meV between them count as one.", "The values without an axis are for grains of all orientations side by side. It can conduct under 5% as well along c as it does at best, so the coefficient there is of little use.", "The remaining notes are on the crystal's structure and ground state.", "Without spin–orbit coupling, a wide gap in r²SCAN of an oxide of Bi is typically within about 10% of the measured edge of absorption."]}, "run_times": {"this_property": ["r²SCAN+SOC single point with band energies, 2 runs (12 atoms, 4×4×4 k-mesh): 12 s (bands at 38 k-points) and 33 s (bands at 129 k-points) on 16 vCPUs (Intel Xeon).", "BoltzTraP2, band interpolation and Boltzmann transport (12 atoms, 11 bands, 127 irreducible k-points): 4 s on 4 vCPUs (AMD EPYC).", "BoltzTraP2, band interpolation and search for valleys (12 atoms, 11 bands, 127 irreducible k-points): 3 s on 4 vCPUs (AMD EPYC).", "Together these used 12 vCPU-minutes."]}}